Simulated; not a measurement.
{"material": "amorphous SiO₂/largely crystalline HfO₂ with an oxide layer of 50% In and 50% Zr", "family": "dipole layers between amorphous silica and largely crystalline hafnia", "design": {"dopant": "Zr", "codopant": "In", "share": 50}, "added_cations_1e14_per_cm2": {"In": 3.63, "Zr": 3.63}, "method": "Learned potentials made this structure. NEP89 quenched the two films, and PET-MAD relaxed them, and then, with every mass set to 25 u, melted the middle of the stack at 5000 K, held it at 3200 K for 4.5 ps, cooled it to 1400 K in 9 ps and then to 100 K, and relaxed it. r²SCAN at 500 eV (PAW, Γ point, dipole correction) then relaxed it for up to 12 steps, towards 0.12 eV/Å. Atoms tagged 0 stayed where the potentials put them, and those tagged 2 moved as one body. The undoped stacks' and crystalline oxides' values were calculated beforehand in the DFT code, with the same PAW files. A threshold shift is the vacuum step of a blank, which is the same stack with a layer of HfO₂, less this stack's.", "check_against_measurements": "This method missed its check: for six elements, differences between mean shifts were 0.32 V off, where 0.25 was allowed and predicting no change gives 0.44. That supports a large change's direction, and not its size. The other quantities are unchecked. No measured shift was compared for In. No measured shift was compared for Zr.", "limits": "There is no silicon channel, gate metal or fixed charge, and the layer was put at the interface by hand. The potentials have no explicit long-range electrostatics. PET-MAD's energies favour large dipoles more than r²SCAN's do, so it probably exaggerates differences between layers. The slab's free faces can set its gap. The melt's height is fixed by an assumed volume for each oxide, which the added thickness mostly repeats.", "note": "This is one small glass. Its step scatters from glass to glass by 0.6 to 1.2 V, depending on the layer, so only the mean of many is a prediction. A state's shares are as the DFT code divides it among the atoms, and another division would give other shares.", "zero_of_the_shifts": "The blank only adds HfO₂ to HfO₂, which should shift nothing, yet its vacuum step lies 0.26 ± 0.05 V from that of the stack with no layer, for an unknown cause. So the zero of these shifts is unsure by about that much, and those from the blank were mostly more negative than the measured ones. This layer's mean shift is negative from the blank and positive from the stack with no layer, so the calculation doesn't show which way it moves a threshold.", "threshold_shift_of_all_cells_V": {"mean": -0.121, "standard_error": 0.066, "cells": 128, "mean_from_the_stack_with_no_layer": 0.144}, "r2SCAN": {"vacuum_step_hafnia_less_silica_eV": -0.974, "slab_gap_eV": 3.108, "highest_filled_state_shares": {"O": 0.95, "Si": 0.0, "Hf": 0.02, "In": 0.02, "Zr": 0.01}, "lowest_empty_state_shares": {"O": 0.55, "Si": 0.06, "Hf": 0.01, "In": 0.38, "Zr": 0.01}, "threshold_shift_V": -0.171, "largest_force_left_eV_per_angstrom": 0.103, "dopants": {"In": {"effective_coordination_number": 4.36, "oxygen_bond_angstrom": 2.089, "share_of_its_oxygens_on_Si": 0.35, "share_of_its_oxygens_on_Hf": 0.53}, "Zr": {"effective_coordination_number": 5.19, "oxygen_bond_angstrom": 2.074, "share_of_its_oxygens_on_Si": 0.25, "share_of_its_oxygens_on_Hf": 0.6}}, "Si_O_Si_bridges": 43, "oxygens_on_one_Si": 10, "O_O_bonds": 0}, "structure_from_the_learned_potentials": {"cell_angstrom": [10.5, 10.5, 29.0], "elements": "O O O O O O O O O Si O O Si Si O Si Si Si O O O O O O O Si O O O O O Si O O O O O O O O O O Si Si Si O Si O O O Si O O O Si Si O O Si Si Si O Si O Si Si O O Si O Si Si O Hf O O Hf Hf Hf O O Hf Hf O O O O Hf O O O O Hf Hf Hf Hf Hf O O O O Hf Hf O O O Hf O Hf O O O Hf Hf O O Hf O O Hf O Hf O O O Hf Hf O O O O O O Hf O O O O O O O O O O O O O O In O Zr O Zr Zr O O O O O In In O In Zr O O", "tags": "0110111011010100010100100010011100100001110011011111110100010000010011112111221212211112112211111122211222221222112122222212122111112212221211111111111111111111111111", "positions_angstrom": [[2.528, 2.356, 7.752], [2.594, 8.943, 10.691], [8.764, 9.767, 10.816], [9.384, 2.866, 5.479], [1.055, 2.278, 10.097], [0.956, 4.364, 11.896], [10.176, 2.2, 12.365], [5.701, 1.542, 8.137], [4.298, 2.029, 10.412], [1.689, 7.77, 9.99], [9.777, 0.232, 5.749], [1.92, 6.541, 11.037], [1.121, 2.605, 8.526], [8.399, 9.913, 12.398], [4.651, 5.591, 5.21], [5.046, 5.304, 8.364], [5.757, 1.38, 6.525], [9.194, 8.819, 9.579], [10.267, 6.33, 7.565], [8.683, 6.629, 14.203], [6.161, 8.542, 7.867], [0.676, 4.146, 8.37], [1.95, 9.312, 13.256], [8.3, 8.687, 6.198], [2.06, 7.514, 8.35], [2.782, 2.344, 6.134], [3.965, 0.17, 12.189], [6.246, 7.569, 5.424], [6.214, 5.723, 7.332], [5.863, 8.706, 10.548], [0.101, 8.114, 9.979], [1.944, 5.579, 12.362], [2.756, 3.814, 5.446], [6.211, 10.37, 6.05], [6.986, 2.175, 10.274], [10.495, 1.789, 7.685], [9.468, 9.701, 8.204], [2.093, 6.323, 6.04], [4.251, 1.66, 5.911], [4.407, 8.236, 12.657], [7.976, 0.945, 12.698], [7.984, 7.709, 9.39], [6.706, 8.83, 6.37], [8.045, 3.649, 6.066], [3.198, 9.259, 12.196], [8.679, 2.512, 14.693], [3.29, 5.213, 6.028], [7.118, 8.978, 12.8], [2.372, 2.189, 12.288], [5.251, 6.568, 9.368], [8.719, 2.323, 13.117], [5.572, 4.012, 9.226], [4.866, 2.579, 12.994], [7.993, 3.717, 12.508], [1.117, 7.121, 7.079], [3.916, 1.756, 11.981], [1.428, 1.684, 5.485], [7.371, 4.934, 5.238], [9.78, 4.975, 8.331], [1.011, 2.772, 11.658], [6.162, 5.963, 5.727], [6.855, 2.518, 6.089], [9.676, 9.382, 6.633], [8.59, 4.231, 7.506], [10.389, 1.69, 6.053], [6.337, 7.828, 9.287], [3.717, 4.89, 7.558], [0.492, 8.458, 6.388], [0.612, 9.544, 14.165], [9.197, 5.173, 9.818], [5.587, 2.357, 9.511], [5.948, 8.086, 12.063], [3.518, 9.107, 23.79], [3.547, 4.426, 18.102], [7.051, 8.048, 19.54], [1.66, 5.31, 18.056], [1.77, 2.706, 23.36], [1.77, 7.956, 23.358], [10.233, 4.221, 17.951], [7.021, 6.666, 23.727], [2.541, 2.653, 18.181], [3.519, 5.292, 22.26], [5.27, 7.955, 23.359], [0.657, 0.402, 15.094], [5.153, 8.458, 17.98], [6.958, 7.645, 16.34], [5.132, 3.126, 18.418], [0.023, 0.042, 22.259], [0.02, 0.286, 20.183], [1.428, 8.012, 17.89], [0.017, 3.857, 23.784], [5.268, 9.422, 21.971], [1.699, 1.51, 19.644], [5.493, 1.361, 19.529], [5.235, 7.099, 19.617], [10.481, 9.374, 18.646], [6.909, 4.186, 18.666], [7.037, 2.786, 20.071], [0.02, 6.668, 23.726], [3.521, 1.417, 23.733], [1.77, 4.171, 21.968], [8.743, 1.655, 19.65], [3.251, 9.117, 17.665], [8.772, 9.426, 21.967], [1.772, 1.444, 21.778], [8.773, 6.697, 21.772], [8.77, 2.704, 23.353], [0.02, 9.109, 23.784], [8.744, 6.823, 19.651], [7.017, 3.855, 23.78], [5.266, 1.443, 21.772], [7.021, 1.416, 23.724], [7.121, 9.285, 17.729], [1.671, 6.74, 19.616], [5.27, 6.694, 21.775], [0.046, 2.79, 19.515], [5.268, 2.705, 23.354], [8.769, 4.174, 21.965], [8.775, 1.446, 21.771], [0.019, 5.291, 22.258], [1.772, 6.693, 21.775], [7.02, 0.039, 22.258], [10.446, 5.486, 20.02], [3.52, 3.858, 23.786], [0.467, 8.304, 15.24], [7.019, 5.291, 22.258], [3.52, 0.04, 22.264], [3.334, 7.793, 16.129], [6.046, 0.459, 17.871], [6.952, 5.566, 20.173], [3.476, 5.4, 19.978], [0.237, 2.644, 16.734], [1.772, 9.42, 21.966], [8.771, 7.958, 23.355], [9.751, 9.546, 13.257], [3.519, 6.666, 23.73], [0.02, 1.416, 23.73], [5.267, 4.172, 21.964], [3.583, 0.613, 20.002], [7.02, 9.107, 23.784], [7.127, 0.268, 20.181], [1.566, 6.147, 13.85], [8.96, 0.259, 18.161], [8.416, 2.942, 17.955], [2.926, 2.787, 15.153], [9.038, 8.093, 17.974], [1.524, 0.137, 18.132], [8.528, 5.415, 18.189], [7.79, 3.965, 10.439], [6.395, 6.532, 12.036], [2.033, 1.523, 16.294], [8.374, 9.71, 15.968], [1.634, 6.529, 15.838], [4.108, 4.009, 14.184], [3.356, 7.98, 19.634], [5.749, 5.098, 14.828], [3.428, 0.137, 16.45], [10.32, 5.931, 16.405], [3.429, 4.987, 12.625], [9.198, 1.184, 16.145], [5.144, 6.707, 16.156], [5.352, 5.692, 18.076], [7.295, 5.432, 13.51], [8.979, 7.61, 15.794], [3.446, 5.179, 16.139], [0.018, 8.017, 20.083]]}, "structure_after_r2SCAN": {"cell_angstrom": [10.5, 10.5, 29.0], "elements": "O O O O O O O O O Si O O Si Si O Si Si Si O O O O O O O Si O O O O O Si O O O O O O O O O O Si Si Si O Si O O O Si O O O Si Si O O Si Si Si O Si O Si Si O O Si O Si Si O Hf O O Hf Hf Hf O O Hf Hf O O O O Hf O O O O Hf Hf Hf Hf Hf O O O O Hf Hf O O O Hf O Hf O O O Hf Hf O O Hf O O Hf O Hf O O O Hf Hf O O O O O O Hf O O O O O O O O O O O O O O In O Zr O Zr Zr O O O O O In In O In Zr O O", "tags": "0110111011010100010100100010011100100001110011011111110100010000010011112111221212211112112211111122211222221222112122222212122111112212221211111111111111111111111111", "positions_angstrom": [[2.528, 2.356, 7.752], [2.686, 8.878, 10.618], [8.73, 9.77, 10.756], [9.384, 2.866, 5.479], [1.076, 2.211, 10.07], [1.036, 4.268, 11.831], [10.221, 2.115, 12.328], [5.701, 1.542, 8.137], [4.248, 2.01, 10.337], [1.701, 7.758, 9.96], [9.777, 0.232, 5.749], [1.917, 6.468, 10.911], [1.121, 2.605, 8.526], [8.43, 9.876, 12.348], [4.651, 5.591, 5.21], [5.046, 5.304, 8.364], [5.757, 1.38, 6.525], [9.206, 8.804, 9.561], [10.267, 6.33, 7.565], [8.946, 6.616, 13.851], [6.161, 8.542, 7.867], [0.676, 4.146, 8.37], [2.038, 9.289, 13.113], [8.3, 8.687, 6.198], [2.06, 7.514, 8.35], [2.782, 2.344, 6.134], [4.098, 0.098, 12.09], [6.246, 7.569, 5.424], [6.214, 5.723, 7.332], [5.917, 8.704, 10.526], [0.122, 8.137, 9.983], [2.034, 5.499, 12.211], [2.756, 3.814, 5.446], [6.211, 10.37, 6.05], [6.966, 2.16, 10.259], [10.495, 1.789, 7.685], [9.468, 9.701, 8.204], [2.093, 6.323, 6.04], [4.251, 1.66, 5.911], [4.48, 8.16, 12.61], [8.008, 0.897, 12.684], [8.014, 7.676, 9.348], [6.706, 8.83, 6.37], [8.045, 3.649, 6.066], [3.308, 9.202, 12.106], [8.678, 2.574, 14.582], [3.29, 5.213, 6.028], [7.174, 8.923, 12.778], [2.403, 2.041, 12.254], [5.257, 6.568, 9.361], [8.749, 2.297, 13.017], [5.578, 4.006, 9.212], [4.953, 2.52, 12.852], [8.065, 3.667, 12.361], [1.117, 7.121, 7.079], [3.957, 1.682, 11.909], [1.428, 1.684, 5.485], [7.371, 4.934, 5.238], [9.78, 4.975, 8.331], [1.06, 2.676, 11.633], [6.162, 5.963, 5.727], [6.855, 2.518, 6.089], [9.676, 9.382, 6.633], [8.59, 4.231, 7.506], [10.389, 1.69, 6.053], [6.367, 7.81, 9.272], [3.717, 4.89, 7.558], [0.492, 8.458, 6.388], [0.698, 9.522, 13.989], [9.194, 5.174, 9.81], [5.569, 2.347, 9.502], [6.02, 8.039, 12.017], [3.667, 9.047, 23.432], [3.704, 4.382, 17.766], [7.208, 8.003, 19.202], [1.824, 5.296, 17.689], [1.918, 2.646, 23.002], [1.919, 7.895, 23.0], [10.37, 4.206, 17.632], [7.17, 6.606, 23.369], [2.688, 2.626, 17.894], [3.667, 5.231, 21.902], [5.418, 7.894, 23.001], [0.746, 0.406, 14.858], [5.316, 8.447, 17.654], [7.118, 7.608, 16.007], [5.273, 3.079, 18.08], [0.172, -0.018, 21.901], [0.172, 0.222, 19.838], [1.595, 7.97, 17.576], [0.166, 3.797, 23.426], [5.417, 9.362, 21.612], [1.834, 1.459, 19.31], [5.635, 1.313, 19.166], [5.4, 7.059, 19.282], [10.634, 9.316, 18.305], [7.046, 4.131, 18.321], [7.181, 2.738, 19.723], [0.169, 6.608, 23.368], [3.67, 1.357, 23.374], [1.919, 4.111, 21.61], [8.892, 1.615, 19.323], [3.413, 9.119, 17.35], [8.921, 9.366, 21.608], [1.921, 1.384, 21.42], [8.922, 6.636, 21.414], [8.918, 2.644, 22.995], [0.169, 9.049, 23.426], [8.885, 6.775, 19.302], [7.166, 3.795, 23.422], [5.415, 1.383, 21.414], [7.17, 1.356, 23.365], [7.277, 9.272, 17.406], [1.831, 6.7, 19.28], [5.418, 6.634, 21.417], [0.191, 2.733, 19.189], [5.417, 2.645, 22.996], [8.918, 4.114, 21.607], [8.924, 1.386, 21.412], [0.168, 5.23, 21.9], [1.921, 6.633, 21.417], [7.169, -0.021, 21.9], [10.6, 5.427, 19.64], [3.668, 3.798, 23.428], [0.599, 8.294, 15.066], [7.168, 5.231, 21.9], [3.668, -0.02, 21.906], [3.486, 7.795, 15.839], [6.212, 0.455, 17.5], [7.092, 5.516, 19.823], [3.613, 5.335, 19.633], [0.39, 2.621, 16.444], [1.921, 9.359, 21.608], [8.92, 7.898, 22.997], [9.83, 9.482, 13.101], [3.668, 6.606, 23.372], [0.169, 1.356, 23.372], [5.416, 4.112, 21.606], [3.734, 0.534, 19.629], [7.169, 9.047, 23.425], [7.265, 0.21, 19.817], [1.715, 6.1, 13.685], [9.1, 0.201, 17.861], [8.572, 2.892, 17.629], [3.056, 2.832, 14.941], [9.191, 8.045, 17.648], [1.666, 0.1, 17.791], [8.648, 5.368, 17.852], [7.747, 3.967, 10.332], [6.479, 6.493, 11.945], [2.169, 1.506, 16.006], [8.51, 9.685, 15.678], [1.792, 6.496, 15.653], [4.258, 4.028, 13.966], [3.517, 7.923, 19.296], [5.93, 5.053, 14.628], [3.575, 0.122, 16.119], [10.434, 5.894, 16.123], [3.54, 4.922, 12.363], [9.314, 1.177, 15.908], [5.289, 6.72, 15.849], [5.498, 5.664, 17.744], [7.496, 5.406, 13.365], [9.129, 7.567, 15.488], [3.608, 5.193, 15.84], [0.169, 7.963, 19.744]]}, "run_times": ["melt and quench of 2 cells with the learned potential PET-MAD, 64 runs (166 atoms): 2,356 to 4,833 s each on 4 vCPUs (AMD EPYC, Intel Xeon).", "r²SCAN relaxation, 128 runs (166 atoms): 92 to 1,070 s each on 16 vCPUs (AMD EPYC, Intel Xeon).", "HSE06 single point, 4 runs (166 atoms): 469 to 972 s each on 16 vCPUs (AMD EPYC, Intel Xeon)."]}